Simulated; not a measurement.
{"subject": "Segregation of Pt to the coincidence interface of Cu(111) with bcc Ta(110)", "series": ["Guests at the coincidence interface of Cu(111) with bcc Ta(110), in which the guest changes", "Pt at the interfaces of Cu (fcc), in which the other material or the faces that meet changes"], "method": "Plane-wave PAW r²SCAN, at a cutoff of 570 eV, with no spin–orbit coupling, zero-point energy or entropy. The periodic cell has 138 sites and one guest for every 0.78 nm² of the interface, 8.8 Å from its images. Its size is fixed, and its second interface, whose atoms are held, is 14.7 Å away across the Cu. The learned potential PET-MAD proposed forms at the interface from 43 starts. r²SCAN relaxed 7 of those forms, mostly the likeliest to be lowest. The perfect crystal, in a cell of 108 sites, was searched likewise. The starts had the guest both on sites and in holes, and an atom that it replaces goes to the perfect crystal. A guest beside a vacancy wasn't tried, and a large one may lie lower there. Nor was it tried on the sites of the Ta or inside that, where it may lie lower. Relaxations ran to 0.015 eV/Å, looser than the program's default, on 5 k-points with a Gaussian smearing of 0.25 eV. Each energy is a single point on 31 k-points, at a smearing of 0.15 eV, with a search for lower electronic states, extrapolated to no smearing. In those the program solves a few k-points and interpolates to the rest, which isn't its default, and the search's trials take a coarser mesh. The other cells' meshes are about as dense. The other methods are such single points on r²SCAN's lowest structures, scaled to their own volume of Cu: PBEsol (360 eV, lengths × 0.9964) and RPBE (360 eV, lengths × 1.0269). Neighbours are an element's atoms up to 1.25 times as far as its nearest. A segregation energy is a form's energy less that of the guest's lowest form in the perfect crystal, so a negative one means that the interface binds it. Whether the guest would dissolve or precipitate isn't tested.", "known_errors": "In our tests on 6 cases at interfaces, twice the area moved the lowest segregation energy by 0.04 eV on average (8% of the mean size, and at most 0.11 eV), and the change in the work of separation by 0.07 eV on average (8% of the mean size, and at most 0.18 eV). Harder searches on other potentials found a form over 0.05 eV lower, in the bulk or at the interface, in none of 20 random cases, and on the faces in 4 of 20. None of those tests had a compound wire or SiO2. ", "lab_check": "Too few measurements could be compared to pass or fail our segregation energies at interfaces. Against the only one, a loosely measured enthalpy at Al's interface with Al₂O₃, r²SCAN bound the guest too weakly, by 57% of the measured size.", "clean_interface": {"method": "r²SCAN", "surface_cells_of_wire_and_partner": [14, 10], "angle_between_their_shortest_lattice_vectors_deg": 10.2, "wire_strain_percent": 0, "partner_principal_strains_percent": [3.1, -2.7], "wire_thickness_A": 14.7, "partner_thickness_A": 9.2, "wire_atoms_in_a_full_layer": 14, "wire_atoms_added_at_the_interface": 0, "wires_outer_layers": [{"atoms": 14, "spacing_from_the_partners_first_layer_A": 2.31}], "pairs_across_the_interface": {"Cu-Ta": {"shortest_A": 2.53, "within_3.62_A": {"pairs_per_nm2": 58.1, "mean_A": 2.99}}}, "work_of_separation_J_m2": 3.49, "work_of_parting_one_layer_within_the_wire_J_m2": 3.08, "found_by": "learned potentials' searches over translations and the number of the wire's atoms, with the lowest forms relaxed in r²SCAN. The orientation and termination were chosen, and the interface was kept sharp."}, "in_the_perfect_crystal": [{"form": "in place of Cu", "r²SCAN": {"site_without_the_guest": {"neighbours": "12 Cu at a mean 2.53 Å", "Voronoi_volume_A3": 11.4}, "guest_to_neighbours_A": {"Cu": [2.57, 2.57, 2.57, 2.57, 2.57, 2.58, 2.58, 2.58, 2.58, 2.58, 2.58, 2.58]}, "guest_Voronoi_volume_A3": 12.1, "largest_move_of_the_host_A": 0.05, "guest_Bader_charge_e": -0.74}}], "at_the_interface": [{"form": "in place of Cu, 1.0 Å from the plane (the roomiest site)", "such_places_per_nm2": 1.29, "r²SCAN": {"site_without_the_guest": {"neighbours": "9 Cu at a mean 2.60 Å and 4 Ta at a mean 2.98 Å", "Voronoi_volume_A3": 13.2}, "guest_to_neighbours_A": {"Cu": [2.55, 2.56, 2.61, 2.65, 2.66, 2.67, 2.75, 2.79, 2.81], "Ta": [2.61, 2.82, 3.03, 3.12]}, "guest_Voronoi_volume_A3": 13.8, "largest_move_of_the_host_A": 0.2, "guest_Bader_charge_e": -1.1, "segregation_energy_eV": -0.73}}, {"form": "in place of Cu, 1.0 Å from the plane", "such_places_per_nm2": 1.29, "r²SCAN": {"site_without_the_guest": {"neighbours": "9 Cu at a mean 2.60 Å and 4 Ta at a mean 2.97 Å", "Voronoi_volume_A3": 13.2}, "guest_to_neighbours_A": {"Cu": [2.55, 2.56, 2.6, 2.64, 2.66, 2.67, 2.74, 2.82, 2.83], "Ta": [2.6, 2.86, 3.04, 3.12]}, "guest_Voronoi_volume_A3": 13.9, "largest_move_of_the_host_A": 0.11, "guest_Bader_charge_e": -1.1, "segregation_energy_eV": -0.72}}, {"form": "in place of Cu, 1.0 Å from the plane", "such_places_per_nm2": 1.29, "r²SCAN": {"site_without_the_guest": {"neighbours": "9 Cu at a mean 2.58 Å and 3 Ta at a mean 2.84 Å", "Voronoi_volume_A3": 13.0}, "guest_to_neighbours_A": {"Cu": [2.54, 2.56, 2.6, 2.61, 2.66, 2.72, 2.74, 2.75, 2.84], "Ta": [2.64, 2.83, 2.84]}, "guest_Voronoi_volume_A3": 13.7, "largest_move_of_the_host_A": 0.21, "guest_Bader_charge_e": -1.11, "segregation_energy_eV": -0.69}}, {"form": "in place of Cu, 1.0 Å from the plane", "such_places_per_nm2": 1.29, "r²SCAN": {"site_without_the_guest": {"neighbours": "9 Cu at a mean 2.58 Å and 3 Ta at a mean 2.84 Å", "Voronoi_volume_A3": 12.9}, "guest_to_neighbours_A": {"Cu": [2.54, 2.57, 2.59, 2.6, 2.65, 2.72, 2.74, 2.78, 2.83], "Ta": [2.63, 2.83, 2.88]}, "guest_Voronoi_volume_A3": 13.7, "largest_move_of_the_host_A": 0.18, "guest_Bader_charge_e": -1.1, "segregation_energy_eV": -0.67}}, {"form": "in place of Cu, 1.1 Å from the plane", "such_places_per_nm2": 1.29, "r²SCAN": {"site_without_the_guest": {"neighbours": "9 Cu at a mean 2.56 Å and 3 Ta at a mean 2.91 Å", "Voronoi_volume_A3": 13.0}, "guest_to_neighbours_A": {"Cu": [2.53, 2.58, 2.59, 2.63, 2.65, 2.65, 2.74, 2.75, 2.81], "Ta": [2.6, 2.87, 2.95]}, "guest_Voronoi_volume_A3": 13.8, "largest_move_of_the_host_A": 0.31, "guest_Bader_charge_e": -1.09, "segregation_energy_eV": -0.66}}, {"form": "in place of Cu, 1.1 Å from the plane", "such_places_per_nm2": 1.29, "r²SCAN": {"site_without_the_guest": {"neighbours": "9 Cu at a mean 2.57 Å and 3 Ta at a mean 2.89 Å", "Voronoi_volume_A3": 13.1}, "guest_to_neighbours_A": {"Cu": [2.54, 2.57, 2.6, 2.62, 2.64, 2.65, 2.74, 2.76, 2.82], "Ta": [2.59, 2.91, 2.94]}, "guest_Voronoi_volume_A3": 13.9, "largest_move_of_the_host_A": 0.23, "guest_Bader_charge_e": -1.08, "segregation_energy_eV": -0.65}}, {"form": "in place of Cu, 3.4 Å from the plane (the tightest site)", "such_places_per_nm2": 1.29, "r²SCAN": {"site_without_the_guest": {"neighbours": "12 Cu at a mean 2.52 Å", "Voronoi_volume_A3": 11.2}, "guest_to_neighbours_A": {"Cu": [2.54, 2.54, 2.54, 2.55, 2.55, 2.56, 2.56, 2.57, 2.57, 2.58, 2.6, 2.62]}, "guest_Voronoi_volume_A3": 12.0, "largest_move_of_the_host_A": 0.25, "guest_Bader_charge_e": -0.75, "segregation_energy_eV": 0.11}}], "lowest_form": {"segregation_energy_eV": {"r²SCAN": -0.73, "PBEsol": -0.73, "RPBE": -0.7}, "agreement": "The methods agree on the sign. In r²SCAN, PBEsol and RPBE the interface binds the guest. They span 0.03 eV, or 4% of the largest."}, "cohesion": {"method": "The cell is parted between its two materials by 13 Å of vacuum, with a dipole correction, and relaxed. The change in the work of separation is the guest's energy on the faces less that in its lowest form at the interface (Rice and Wang's measure), so a positive one strengthens it and a negative one embrittles it. This is ideal brittle parting, with no plasticity, and it matters only as far as the guest gathers there. r²SCAN relaxed 4 of the potential's forms on the faces. The two materials stay joined at the cell's second interface.", "lab_check": "This sort missed its lab check, of the sign of a guest's effect on adhesion. With the guest in the lowest form that counted on either face, r²SCAN (in some cases r²SCAN+rVV10) had the right sign in 12 of 13 cases where it lowers a measured adhesion, and in 6 of 11 where it raises one (3 of 11 before we found values on oxides' faces unsound, and stopped counting them). With the guest kept on the wire's face those were 9 of 13 and 9 of 11. Most of the measurements are loose, and a bare face can be far more reactive than a real one.", "doubts": ["Some of these results are doubtful; see the notes after them."], "with_the_guest_on_the_face_of_the_wire": {"form": "in place of Cu, in the outermost plane of the face of Cu", "r²SCAN": {"site_without_the_guest": {"neighbours": "9 Cu at a mean 2.52 Å"}, "guest_to_neighbours_A": {"Cu": [2.56, 2.56, 2.56, 2.56, 2.56, 2.56, 2.57, 2.58, 2.58]}, "largest_move_of_the_host_A": 0.07, "guest_Bader_charge_e": -0.7, "change_in_work_function_eV": 0.06, "segregation_energy_eV": -0.18}, "change_in_work_of_separation_eV_per_guest": {"r²SCAN": 0.55, "PBEsol": 0.6, "RPBE": 0.6}, "at_this_coverage": {"r²SCAN": {"J_m2": 0.11, "percent_of_the_clean_work": 3.3}}, "agreement": "The methods agree on the sign. In r²SCAN, PBEsol and RPBE it raises the work of this parting, which isn't the easiest. They span 0.05 eV, or 8% of the largest."}, "with_the_guest_on_the_face_of_the_other_material": {"form": "added, 1.8 Å beyond the outermost plane of the face of Ta", "r²SCAN": {"guest_to_neighbours_A": {"Ta": [2.56, 2.56, 2.84, 2.84]}, "largest_move_of_the_host_A": 0.11, "guest_Bader_charge_e": -1.09, "change_in_work_function_eV": -0.2, "segregation_energy_eV": -1.01}, "change_in_work_of_separation_eV_per_guest": {"r²SCAN": -0.28, "PBEsol": -0.06}, "at_this_coverage": {"r²SCAN": {"J_m2": -0.06, "percent_of_the_clean_work": -1.7}}}, "notes_on_the_results": {"doubts": ["The clean Cu parts more easily within itself, so this isn't where the joint would break, and its own atoms may also gain by staying on the other face."]}}, "structure": {"about": "The lowest form at the interface, relaxed in r²SCAN, in Å, from the guest outwards. The interface is normal to z.", "cell": [[7.585, 4.379, 0.0], [-2.528, 8.758, 0.0], [0.913, 1.747, 23.986]], "atoms": "Pt 0.00 0.00 0.00; Cu -2.52 0.19 -0.32; Cu -1.21 -2.25 -0.11; Ta 1.47 0.37 2.12; Cu 1.32 2.25 -0.18; Cu 0.18 -1.41 -2.23; Cu -1.15 2.34 -0.49; Cu 1.68 -2.06 -0.16; Cu -1.09 0.79 -2.39; Cu 1.42 0.79 -2.27; Cu 2.80 0.16 -0.17; Ta -1.84 -0.53 2.08; Ta -0.80 2.11 2.02; Ta 0.38 -2.28 2.10; Cu -2.35 -1.37 -2.31; Cu 2.74 -1.35 -2.33; Cu 0.20 2.97 -2.49; Cu -3.67 -2.03 -0.22; Cu 0.34 -4.18 -0.26; Cu -3.55 2.37 -0.33; Cu -1.09 -3.56 -2.30; Ta -0.22 -0.08 4.39; Ta 2.46 3.01 2.08; Cu -3.63 0.85 -2.41; Ta 3.70 -1.36 2.05; Cu 0.22 4.41 -0.54; Cu 1.46 -3.52 -2.42; Cu -1.08 -0.65 -4.40; Cu -2.35 3.07 -2.45; Cu 1.43 -0.65 -4.36; Cu 2.69 3.00 -2.34; Cu 4.09 -2.21 -0.37; Cu 3.98 0.84 -2.30; Cu 0.20 1.53 -4.46; Ta -2.88 -3.13 2.09; Ta -4.14 1.24 2.02; Cu -2.33 -4.39 -0.21; Ta 0.79 2.56 4.34; Ta 2.05 -1.83 4.36; Cu 2.64 4.43 -0.28; Ta 0.16 4.78 1.97; Cu 0.17 -2.82 -4.40; Ta -2.49 1.67 4.31; Cu -2.32 1.56 -4.46; Ta -1.23 -2.71 4.39; Ta -0.64 -4.90 2.03; Cu 2.70 1.54 -4.38; Ta 3.07 0.80 4.40; Ta -3.50 -0.95 4.36; Cu -2.36 -2.83 -4.38; Cu -3.60 -0.63 -4.41; Cu 2.72 -2.81 -4.46; Cu -1.06 3.76 -4.48; Cu 1.47 5.20 -2.48; Cu 3.97 -0.63 -4.41; Cu 1.48 3.74 -4.49; Ta -1.48 4.29 4.30; Cu 0.19 0.09 -6.49; Cu -2.33 -5.73 -2.40; Cu -1.08 -5.00 -4.46; Cu -4.85 1.57 -4.48; Ta 1.41 0.37 6.71; Cu -1.09 -2.09 -6.46; Cu -2.32 0.11 -6.50; Cu 1.44 -2.09 -6.46; Ta -1.87 -0.52 6.69; Ta 1.80 5.19 4.31; Cu 2.70 0.10 -6.45; Cu -1.05 2.30 -6.53; Ta -0.87 2.11 6.63; Cu 1.47 2.29 -6.52; Ta 0.40 -2.26 6.69; Ta -2.24 -5.33 4.35; Cu -3.61 -2.08 -6.46; Ta 2.43 2.99 6.66; Ta 3.69 -1.40 6.67; Cu 0.20 -4.28 -6.49; Cu -3.57 2.30 -6.53; Cu 3.99 -2.08 -6.50; Ta -4.14 1.24 6.63; Cu 0.22 4.49 -6.52; Ta -2.88 -3.16 6.71; Cu -2.35 -4.28 -6.47; Cu -4.83 0.11 -6.53; Ta 0.14 4.74 6.63; Ta -0.60 -4.89 6.64; Cu 0.19 -1.36 -8.53; Cu -1.05 0.86 -8.58; Cu 1.47 0.84 -8.57; Cu -2.33 -1.33 -8.52; Ta -0.24 -0.05 9.01; Cu 2.72 -1.37 -8.50; Cu 0.23 3.04 -8.61; Cu -1.07 -3.55 -8.51; Ta 0.76 2.58 8.94; Cu 1.48 -3.55 -8.54; Cu -3.56 0.86 -8.62; Ta 2.06 -1.84 8.96; Cu -2.30 3.03 -8.59; Ta -2.53 1.67 8.91; Ta -1.22 -2.73 9.02; Ta 3.04 0.78 8.99; Cu 2.75 3.05 -8.60; Ta -3.55 -0.97 8.95; Cu -3.61 -3.54 -8.49; Ta -1.48 4.29 8.91; Cu 1.49 5.22 -8.58; Ta 1.79 5.17 8.92; Cu -2.32 -5.74 -8.54; Cu -1.05 -0.59 -10.59; Ta -2.24 -5.36 8.96; Cu 1.50 -0.64 -10.58; Cu 0.22 1.57 -10.67; Cu 0.22 -2.86 -10.54; Cu -2.33 -2.78 -10.49; Cu 2.77 1.60 -10.64; Cu -2.30 1.61 -10.75; Cu 3.97 -0.62 -10.50; Cu 2.73 -2.82 -10.59; Cu -3.55 -0.57 -10.71; Cu -1.19 1.96 11.13; Cu -1.04 3.77 -10.69; Cu 1.48 3.76 -10.70; Cu -2.49 -0.23 11.21; Cu -0.09 -0.39 11.51; Cu 1.24 1.75 11.33; Cu 2.33 -0.39 11.32; Cu 0.98 -2.62 11.22; Cu -1.06 -5.03 -10.59; Cu -4.86 1.56 -10.68; Cu -1.46 -2.47 11.53; Cu -0.01 4.15 11.15; Cu -3.99 1.78 11.15; Cu 3.65 -2.41 11.23; Cu 3.71 1.92 11.31; Cu 2.45 3.97 11.21; Cu -2.83 3.97 11.13; Cu 4.81 -0.21 11.36"}, "run_times": ["relaxations with the learned potential PET-MAD, which propose the guest's sites, 3 runs (108 to 138 atoms): 100 to 149 s each on 16 vCPUs (AMD EPYC, Intel Xeon).", "r²SCAN relaxation, 4 runs (108 to 109 atoms): 110 to 1,784 s each on 8 vCPUs (AMD EPYC, Intel Xeon).", "r²SCAN single point, with a search for lower electronic states, in the DFT code, 6 runs (108 to 139 atoms): 41 to 148 s each on one H100.", "PBEsol stresses of the perfect crystal, for its lattice, in the DFT code (1 atoms): 4 s on 16 vCPUs (AMD EPYC).", "PBEsol single point, with a search for lower electronic states, in the DFT code, 2 runs (108 atoms): 552 to 699 s each on 8 vCPUs (AMD EPYC, Intel Xeon).", "RPBE stresses of the perfect crystal, for its lattice, in the DFT code (1 atoms): 5 s on 16 vCPUs (AMD EPYC).", "RPBE single point, with a search for lower electronic states, in the DFT code, 2 runs (108 atoms): 526 to 604 s each on 8 vCPUs (AMD EPYC).", "r²SCAN relaxation, 9 runs (138 atoms): 300 to 553 s each on 16 vCPUs (AMD EPYC, Intel Xeon).", "r²SCAN single point, with a search for lower electronic states, in the DFT code, 8 runs (138 atoms): 1,920 to 5,503 s each on 16 vCPUs (AMD EPYC, Intel Xeon).", "PBEsol single point, with a search for lower electronic states, in the DFT code, 5 runs (138 to 139 atoms): 27 to 43 s each on one H100.", "RPBE single point, with a search for lower electronic states, in the DFT code, 5 runs (138 to 139 atoms): 30 to 45 s each on one H100.", "r²SCAN relaxation, 6 runs (138 to 139 atoms): 18 to 33 s each on one H100."]}